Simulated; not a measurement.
{"formula": "GaTeF", "space_group": "Pm", "property": "point defect", "of": {"defect": "interstitial H"}, "method": {"name": "HSE06 supercell at one k-point, with the atoms held where r²SCAN+rVV10 left them after a search in PBEsol, and corrected for its size", "program": "VASP 6.6.1, with our DFT code for the band gap and the permittivities, and pydefect 0.10.1 for the correction", "known_error": "Hydrogen's levels were 0.09 eV from measured ones on average in eight semiconductors."}, "notes": ["Charges from +1 to −1 were calculated, in a supercell of 48 atoms whose images lie 10.5 Å apart. There, at one mean-value k-point, away from Γ, VASP relaxed 13 defect structures with PBEsol, and then, with r²SCAN+rVV10, the best at each charge that the defect held. A relaxation stops, often at its first step in the second functional, once it is predicted to gain under 4 meV more in the first or 8 meV in the second, and that gain is counted. One that runs out of steps may have up to 50 meV left. The size correction (after Kumagai and Oba) uses a static permittivity of 6.1 to 15.0 by axis.", "Only its likeliest places were calculated, so a lower one may have been missed. Only the nearest neighbours are listed, so longer bonds may be left out.", "The remaining notes are on the crystal's structure and ground state.", "The gap in r²SCAN+rVV10 is typically 20 to 30% too narrow, by our tests.", "With spin–orbit coupling a gap in r²SCAN+rVV10 is usually too narrow, so it needn't be nearer the real one than the gap without."], "caution": "Some of these results are doubtful; see the notes after them.", "structure": {"cell": {"a": 5.238, "b": 4.129, "c": 6.545, "beta": 105.33}, "sites": [["Ga", "1a", 0, 0, 0], ["Ga", "1b", 0.1374, 0.5, 0.5249], ["Te", "1a", 0.8468, 0, 0.3501], ["Te", "1b", 0.2873, 0.5, 0.9383], ["F", "1a", 0.6996, 0, 0.7894], ["F", "1b", 0.4294, 0.5, 0.433]], "relaxed_in": "r²SCAN+rVV10", "starting_structure": "a calculated one from the Alexandria database"}, "values": {"host_band_gap_eV": 2.88, "stable_charges": [1, -1], "transition_levels": [{"charges": "+1/-1", "above_valence_band_eV": 2.21, "below_conduction_band_eV": 0.67}]}, "ground_state": {"method": "r²SCAN+rVV10", "program": "our DFT code", "energy_above_hull_meV_per_atom": 112, "magnetic_order": "none"}, "notes_on_the_results": {"notes": ["VASP then ran HSE06 on five of the defect's structures and on the perfect cell, with the atoms held. Those are the states that were stable in r²SCAN or might become so, and the hybrid hasn't tested any other charge. The valence-band top is the perfect cell's highest level, moved by r²SCAN's step from its k-point to the true top, and the gap of 2.9 eV is HSE06's by our DFT code. These values leave out spin–orbit coupling, which narrows the ground state's gap by 0.24 eV.", "As the Fermi level rises through the gap, the defect's charge goes from +1 to −1. (+1/−1) lies 2.21 eV above the valence-band top and 0.67 eV below the conduction-band bottom. It takes more than one electron at once (negative U), and there the charge 0 lies 0.33 eV higher.", "Counting from the valence-band top, the study from r²SCAN+rVV10's energies, in the same gap, has (+1/−1) at 2.08 eV.", "At a charge of +1, it has 2 F at 1.09 to 1.21 Å, and one F atom has moved 0.7 Å towards it. At a charge of −1, it has 1 F at 1.04 Å, and one F atom has moved 1.6 Å towards it.", "In r²SCAN+rVV10 the lowest state at a charge of −1 came from the proton's own structure, and lies 0.02 eV below the best from the other starting structures. From +1 to that state the H stays bonded to F, and one Ga–F bond lengthens from 1.94 to 2.75 Å.", "HSE06 often makes so wide a gap too narrow, by a few tenths of an eV or, in the widest, by over 2 eV, so levels may lie further from one edge or both than is given, and one just inside the true gap may be missed.", "The remaining notes are on the crystal's structure and ground state.", "The crystal's relaxation moved far from the starting structure."]}, "run_times": {"this_property": ["Our DFT code, r²SCAN single point, 2 runs (6 atoms): 7 s (72 k-points) and 14 s (280 k-points) on 4 vCPUs (AMD EPYC).", "Our DFT code, r²SCAN single point with band energies, 5 runs (6 atoms): from 7 s (72 k-points, bands at 10 k-points) to 14 s (150 k-points, bands at 4 k-points) on 4 vCPUs, summing to 47 s.", "Our DFT code, HSE06 single point with band energies (6 atoms, 72 k-points, bands at 3 k-points): 42 s on 16 vCPUs (AMD EPYC).", "Our DFT code, r²SCAN DFPT Γ-point phonons, permittivity and Born charges with their ground state (6 atoms, 120 k-points, further k-points of its own for the field's response): 24 s on 16 vCPUs (AMD EPYC).", "pydefect, finite-size charge corrections, 21 runs: 2 to 4 s each on 4 vCPUs, summing to 49 s.", "Its runs, timed or not, include those on the perfect crystal, and the semilocal search for the defect's structures."]}}